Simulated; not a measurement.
{"formula": "Tl3PaV2S6", "space_group": "C2/m", "property": "effective masses", "method": {"name": "r²SCAN without spin–orbit coupling or phonons, as the bare bands' conductivity masses, averaged over each edge's carriers at 300 K", "program": "The DFT code and BoltzTraP2 26.3.1", "known_error": "We have no test on magnets or on bands as narrow as its holes', whose masses depend strongly on the functional, and whose real carriers often hop as small polarons."}, "notes": ["A carrier's mass is the harmonic mean over directions.", "The distance to the next band is the least at one k-point, among the states within 0.1 eV of the edge.", "The moments are held in their order, which a real crystal may have lost at 300 K. Another order, even of nearly the same energy, can halve or double a heavy mass.", "In reality an actinide's 5f bands are much changed by spin–orbit coupling and by correlation, which are left out, so the figures for any edge that is made of them are only a rough guide.", "Coordinates of k are in the reciprocal axes of the conventional cell.", "The remaining notes are on the crystal's structure and ground state.", "Few compounds of Pa have been made, so a missing competing phase is likelier than usual.", "r²SCAN can choose the wrong magnetic order, or give one to a crystal that really has none."], "caution": "Some of these results are doubtful; see the notes after them.", "values": {"electron_mass_mₑ": 0.78, "electron_masses_by_direction_mₑ": {"at 20° from [10−1]": 0.63, "at 8° from [101]": 0.71, "along b": 1.2}, "electron_density_of_states_mass_mₑ": 0.83, "effective_density_of_conduction_states_at_300_K_per_cm3": 1.9e+19, "conduction_bottom_at": "zone-boundary point k = (0, 1, 0)", "distance_to_the_next_conduction_band_of_its_spin_eV": 0.58, "hole_mass_mₑ": 6.3, "hole_masses_by_direction_mₑ": {"at 5° from c": 3.0, "at 5° from the normal to the bc plane": 11, "along b": 17}, "hole_density_of_states_mass_mₑ": 8.0, "effective_density_of_valence_states_at_300_K_per_cm3": 5.7e+20, "valence_top_at": "zone-boundary point k = (0, 1, 0.5)", "distance_to_the_next_valence_band_of_its_spin_eV": 0.0}, "structure": {"cell": {"a": 6.449, "b": 11.17, "c": 7.926, "beta": 105.77}, "sites": [["Tl", "2a", 0, 0, 0], ["Tl", "4g", 0, 0.3361, 0], ["Pa", "2d", 0, 0.5, 0.5], ["V", "4h", 0, 0.1671, 0.5], ["S", "4i", 0.2155, 0, 0.6862], ["S", "8j", 0.2363, 0.3268, 0.6896]], "relaxed_in": "r²SCAN", "starting_structure": "a calculated one from the Alexandria database"}, "ground_state": {"method": "r²SCAN", "program": "dft", "energy_above_hull_meV_per_atom": 1, "magnetic_order": "antiferromagnetic"}, "notes_on_the_results": {"notes": ["The gap of these bands, 0.43 eV, is well under HSE06's, 1.11, but HSE06 can overstate the gaps of such compounds, so either may be the nearer.", "The real crystal may be a metal, without these band edges.", "The remaining notes are on the crystal's structure and ground state.", "Without a U, the gap in r²SCAN of a compound with moments on an open d shell can be several times too narrow."]}, "run_times": {"this_property": ["r²SCAN single point with band energies, 5 runs (12 atoms, 180 k-points, spin-polarised): from 40 s (bands at 72 k-points) to 1.9 min (bands at 258 k-points) on 16 vCPUs (Intel Xeon), summing to 6.6 min.", "BoltzTraP2, band interpolation and Boltzmann transport (12 atoms, 10 bands, 588 irreducible k-points): 13 s on 4 vCPUs (Intel Xeon).", "Together these used 1.8 vCPU-hours."]}}